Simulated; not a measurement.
{"formula": "Ca8RhZn2", "space_group": "C2/m", "property": "Bader charges", "method": {"name": "r²SCAN, with Bader's analysis of the density", "program": "our DFT code", "known_error": "In our tests on over 100 crystals, our DFT code's and VASP's mean charges of an element differed by 0.01 e in the median, and by about 0.3 e at most, in perchlorates, where our DFT code's match a calculation with all the electrons."}, "notes": ["Sites are numbered by element in the order of the structure's list, and are given only where an element's atoms differ by 0.05 e or more.", "A Bader charge is not an oxidation state: in a salt it's usually smaller, and in an alloy it also counts how the atoms share the space.", "Our own script averages the atoms' charges, and gives any maximum of the density on a bond between two like atoms of a non-metal or metalloid to those atoms.", "Electrons between the atoms, as in an electride, count as an atom's unless the density has a maximum there."], "values": {"mean_charges_e": {"Ca": 1.13, "Rh": -3.58, "Zn": -2.75}, "charges_of_unlike_sites_e": {"Ca1": 1.08, "Ca2": 1.18, "Ca3": 1.14, "Ca4": 1.14}, "mean_basin_volumes_Å3": {"Ca": 19.3, "Rh": 63.5, "Zn": 58.3}}, "structure": {"cell": {"a": 18.513, "b": 5.372, "c": 7.071, "beta": 108.02}, "sites": [["Ca", "4i", 0.0902, 0, 0.4159], ["Ca", "4i", 0.1556, 0, 0.9601], ["Ca", "4i", 0.2919, 0, 0.692], ["Ca", "4i", 0.4707, 0, 0.1991], ["Rh", "2a", 0, 0, 0], ["Zn", "4i", 0.3154, 0, 0.2825]], "relaxed_in": "r²SCAN", "starting_structure": "a calculated one from the Alexandria database"}, "ground_state": {"method": "r²SCAN", "program": "our DFT code", "energy_above_hull_meV_per_atom": 57, "magnetic_order": "none"}, "run_times": {"this_property": ["Our DFT code, r²SCAN single point with Bader charges (11 atoms, 315 k-points): 24 s on 16 vCPUs (AMD EPYC)."]}}